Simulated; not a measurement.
{"formula": "CrSbS", "space_group": "P2_13", "property": "Mössbauer parameters", "of": {"nucleus": "121Sb"}, "method": {"name": "r²SCAN", "program": "dft", "known_error": "In our tests its isomer shifts missed 16 measured ones by 0.5 mm/s on average, and its quadrupole couplings missed 83 measured ones of various elements, three of them Sb's, by 10% in the median."}, "notes": ["The parameters are for atoms at rest. Velocities are for the γ ray of 37.13 keV. The coupling is eQVzz, for the ground level's tabulated quadrupole moment Q of −543 mb (Stone, IAEA, INDC(NDS)-0833, 2021).", "The hyperfine field rests on the calculated magnetic order, leaves out its orbital and dipolar parts, and isn't given as a value. At Sb in Pd₂MnSb it was 15% too large (Phys. Rev. C 13, OSTI 7362589).", "The isomer shift is against InSb, from the density at the nucleus by a straight line that is fitted to the measured shifts of 16 sites. In our tests that line put InSb itself at +0.47 mm/s, and not at zero. How well it ranks similar crystals hasn't been tested.", "Spin–orbit coupling is left out, which can move the gradients at and beside Sb. In our tests it moved some heavy elements' by next to nothing, and Bi's in Bi₂Se₃ by over half.", "The gradients are those of the magnetic state, whose order, uneven filling of the orbitals or slight distortion can give a site a gradient or an asymmetry that the structure's symmetry forbids.", "The remaining notes are on the crystal's structure and ground state.", "r²SCAN can choose the wrong magnetic order, or give one to a crystal that really has none."], "caution": "The crystal's structure or ground state is in some doubt; see the notes after the results.", "structure": {"cell": {"a": 6.223}, "sites": [["Cr", "4a", 0.0225, 0.0225, 0.0225], ["Sb", "4a", 0.3796, 0.3796, 0.3796], ["S", "4a", 0.6128, 0.6128, 0.6128]], "relaxed_in": "r²SCAN", "starting_structure": "a calculated one from the Alexandria database"}, "values": {"sites": {"Sb": {"isomer_shift_mm_per_s": -0.75, "quadrupole_coupling_mm_per_s": -25.27, "Vzz_1e21_V_per_m2": 57.6, "asymmetry": 0, "Vzz_axis": "along ⟨111⟩ (towards a neighbouring S)", "contact_hyperfine_field_T": null}}}, "ground_state": {"method": "r²SCAN", "program": "dft", "energy_above_hull_meV_per_atom": 143, "magnetic_order": "ferromagnetic"}, "notes_on_the_results": {"notes": ["At Sb the calculation gives a contact hyperfine field of −42.9 T, counted as positive along the crystal's net spin moment.", "By Löwdin's projections, Sb's valence shell holds 1.69 s and 3.31 p electrons, of which the p orbital along the axis of Vzz holds 0.72 electrons, and the two across it 1.30 each on average. These counts move charge from anions to cations, so they compare only between sites with like neighbours, and to about 0.03 electron. In our tests such counts followed large changes of a gradient, but not always those of about 10%. In a few test crystals an s electron was worth about −19 mm/s of shift, and a p electron +1.", "The remaining notes are on the crystal's structure and ground state.", "Without a U, the gap in r²SCAN of a compound with moments on an open d shell can be several times too narrow."]}, "run_times": {"this_property": ["r²SCAN single point with electric field gradients (12 atoms, 256 k-points, spin-polarised): 27 s on 4 vCPUs (AMD EPYC).", "r²SCAN single point (12 atoms, 256 k-points, spin-polarised): 1.8 min on 4 vCPUs (Intel Xeon).", "Together these used 9.0 vCPU-minutes."]}}